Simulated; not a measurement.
{"formula": "AgNi3(HPO4)2(PO4)", "space_group": "C2/c", "property": "magnetic ground state among collinear orders", "method": {"name": "r²SCAN+U (U = 2.4 eV on Ni)", "program": "dft", "known_error": "On oxides and halides with a U in our tests, it told rightly whether a magnet has a net moment or is an antiferromagnet in 158 of 184, missed measured ordered moments by 0.3 μB on average, and gave an order to 10 of 11 that really have none. Its competing phases and elements may have used any of our builds. Put on one zero, their energies agreed within 0.13 meV per atom in nine of ten, but about one magnetic run in fifty ended in another state."}, "notes": ["The moments are spins alone, and a site's is that within a sphere whose radius is about 0.4 of its atom's shortest bond.", "A label such as Ni1 counts that element's sites, in the structure's order.", "In our tests on oxides of divalent Mn or Ni, the gap in r²SCAN with a U was mostly too narrow, by up to 1.8 eV."], "caution": "Some of these results are doubtful; see the notes after them.", "values": {"magnetic_order": "ferrimagnetic", "kind_of_order_is_decided_in_this_method": false, "net_moment_μB_per_formula_unit": 2.0, "magnetisation_T": 0.11, "site_moments_μB": {"Ni1": 1.75, "Ni2": [1.73, -1.73], "O1": [0.05, 0.0], "O4": [0.05, 0.0], "O6": [0.05, -0.05]}, "list_of_orders": [{"order": "spins opposed in none of the Ni2–Ni2 pairs at 2.98 Å, none of the Ni1–Ni2 pairs at 3.23 Å, all at 4.17 Å, half of the Ni2–Ni2 pairs at 5.10 Å and all of the Ni1–Ni1 pairs at 5.50 Å", "energy_meV_per_magnetic_atom": -2.6}, {"order": "the ground state's order (spins opposed in none of the Ni2–Ni2 pairs at 2.98 Å, half of the Ni1–Ni2 pairs at 3.23 Å, half at 4.17 Å, all of the Ni2–Ni2 pairs at 5.10 Å and none of the Ni1–Ni1 pairs at 5.50 Å)", "energy_meV_per_magnetic_atom": -2.4}, {"order": "spins opposed in none of the Ni2–Ni2 pairs at 2.98 Å, half of the Ni1–Ni2 pairs at 3.23 Å, half at 4.17 Å, all of the Ni2–Ni2 pairs at 5.10 Å and all of the Ni1–Ni1 pairs at 5.50 Å", "energy_meV_per_magnetic_atom": -2.4}, {"order": "spins opposed in all of the Ni2–Ni2 pairs at 2.98 Å, half of the Ni1–Ni2 pairs at 3.23 Å, half at 4.17 Å, none of the Ni2–Ni2 pairs at 5.10 Å and none of the Ni1–Ni1 pairs at 5.50 Å", "energy_meV_per_magnetic_atom": -1.2}, {"order": "parallel spins", "energy_meV_per_magnetic_atom": 0}]}, "structure": {"cell": {"a": 11.81, "b": 12.11, "c": 6.454, "beta": 113.85}, "sites": [["Ag", "4e", 0, 0.041, 0.25], ["Ni", "4e", 0, 0.7256, 0.25], ["Ni", "8f", 0.2121, 0.1631, 0.6225], ["H", "8f", 0.1144, 0.4898, 0.8093], ["P", "4e", 0, 0.318, 0.25], ["P", "8f", 0.2212, 0.1127, 0.1129], ["O", "8f", 0.0354, 0.2433, 0.4637], ["O", "8f", 0.1083, 0.3931, 0.266], ["O", "8f", 0.1374, 0.4059, 0.8435], ["O", "8f", 0.1572, 0.173, 0.8864], ["O", "8f", 0.1623, 0.0004, 0.6042], ["O", "8f", 0.2179, 0.181, 0.3089]], "relaxed_in": "r²SCAN+U (U = 2.4 eV on Ni)", "starting_structure": "a measured one from the Crystallography Open Database"}, "ground_state": {"method": "r²SCAN+U", "program": "dft", "energy_above_hull_meV_per_atom": 0}, "notes_on_the_results": {"notes": ["By their coarse meshes of k-points, the list's energies can be several meV off.", "The magnetic order is undecided, since the lowest states are too close to rank with confidence. One of them has opposed spins and no net moment, and the values are for another. Spins are parallel out to 2.98 Å, and opposed in half of the Ni1–Ni2 pairs at 3.23 Å and in half at 4.17 Å.", "No state is clearly lower than this one, of those found from 20 collinear starts. The list's distances and energies, per Ni, are from rougher runs with fewer k-points, on the structure relaxed from parallel spins. With the full k-points, and relaxed only where that promised a gain, this state lies 2.4 meV per Ni below parallel spins. Relaxing this order promised next to no gain, so its structure is the one to which the parallel start relaxed. The gap depends on the order: in r²SCAN+U and on the same k-points, another state, with opposed spins and no net moment, has a gap that is 0.06 eV wider. The list leaves out further states, from −1.4 up."]}}